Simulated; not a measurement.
{"formula": "MgAl2S4", "space_group": "R-3m", "property": "point defect", "of": {"defect": "interstitial H"}, "method": {"name": "DD-RSH-CAM supercell at one k-point, with the atoms held where r²SCAN+rVV10 left them after a search in PBEsol, and corrected for its size", "program": "VASP 6.6.1, with our DFT code for the band gap and the permittivities, and pydefect 0.10.1 for the correction", "known_error": "Hydrogen's levels were 0.13 eV from measured ones on average in eight semiconductors."}, "notes": ["Charges from +1 to −1 were calculated, in a supercell of 49 atoms whose images lie 9.8 Å apart. There, at one mean-value k-point, away from Γ, VASP relaxed twelve defect structures with PBEsol, and then, with r²SCAN+rVV10, the best at each charge that the defect held. A relaxation stops, often at its first step in the second functional, once it is predicted to gain under 4 meV more in the first or 8 meV in the second, and that gain is counted. One that runs out of steps may have up to 50 meV left. The size correction (after Kumagai and Oba) uses a static permittivity of 5.8 to 8.6 by axis.", "Only its likeliest places were calculated, so a lower one may have been missed. Only the nearest neighbours are listed, so longer bonds may be left out.", "The remaining notes are on the crystal's structure and ground state.", "The gap in r²SCAN+rVV10 is typically 20 to 30% too narrow, by our tests."], "structure": {"cell": {"a": 3.685, "c": 36.643}, "sites": [["Mg", "3a", 0, 0, 0], ["Al", "6c", 0, 0, 0.2369], ["S", "6c", 0, 0, 0.1224], ["S", "6c", 0, 0, 0.2957]], "relaxed_in": "r²SCAN+rVV10", "starting_structure": "a calculated one from the Materials Project"}, "values": {"host_band_gap_eV": 3.74, "stable_charges": [1, -1], "transition_levels": [{"charges": "+1/-1", "above_valence_band_eV": 1.98, "below_conduction_band_eV": 1.77}]}, "ground_state": {"method": "r²SCAN+rVV10", "program": "our DFT code", "energy_above_hull_meV_per_atom": 38, "magnetic_order": "none"}, "notes_on_the_results": {"notes": ["VASP then ran DD-RSH-CAM on three of the defect's structures and on the perfect cell, with the atoms held. Those are the states that were stable in r²SCAN or might become so, and the hybrid hasn't tested any other charge. The valence-band top is the perfect cell's highest level, moved by r²SCAN's step from its k-point to the true top, and the gap of 3.7 eV is DD-RSH-CAM's by our DFT code. DD-RSH-CAM's share of exact exchange falls from 100% at short range to 22% at long range, which is the inverse of the crystal's electronic permittivity, and is half way between at 0.4 Å.", "As the Fermi level rises through the gap, the defect's charge goes from +1 to −1. (+1/−1) lies 1.98 eV above the valence-band top and 1.77 eV below the conduction-band bottom. It takes more than one electron at once (negative U), and there the charge 0 lies 1.34 eV higher.", "Counting from the valence-band top, the study from r²SCAN+rVV10's energies, in HSE06's gap of 3.0 eV, has (+1/−1) at 1.40 eV. That puts (+1/−1) 1.58 eV below HSE06's conduction-band bottom.", "At a charge of +1, it has 1 S at 1.36 Å. At a charge of −1, it has 3 Al at 1.88 Å.", "The remaining notes are on the crystal's structure and ground state.", "The crystal lies 38 meV per atom above another structure of this formula, a measured one (COD 1536643) in space group Pnma."]}, "run_times": {"this_property": ["Our DFT code, r²SCAN DFPT permittivity and Born charges with their ground state (7 atoms, 121 k-points, further k-points of its own for the field's response): 24 s on 4 vCPUs (AMD EPYC).", "Our DFT code, RPA@r²SCAN dielectric matrix at one q-point with its ground state (7 atoms, 16 k-points, 1,290 empty bands, 150 eV screening cutoff): 13 s on 16 vCPUs (AMD EPYC).", "Our DFT code, DD-RSH-CAM single point (7 atoms, 100 k-points): 35 s on 16 vCPUs (Intel Xeon).", "Our DFT code, DD-RSH-CAM's screened stand-in single point with band energies (7 atoms, 100 k-points, bands at 2 k-points): 47 s on 16 vCPUs (AMD EPYC).", "Our DFT code, r²SCAN single point, 2 runs (7 atoms): 4 s (100 k-points) and 5 s (256 k-points) on 4 vCPUs (AMD EPYC).", "Our DFT code, r²SCAN single point with band energies, 2 runs (7 atoms, 100 k-points): 4 s (bands at 19 k-points) and 5 s (bands at 59 k-points) on 4 vCPUs (AMD EPYC).", "Our DFT code, HSE06 single point with band energies (7 atoms, 100 k-points, bands at 2 k-points): 28 s on 16 vCPUs (AMD EPYC).", "Our DFT code, r²SCAN single point with band energies (7 atoms, 128 k-points, bands at 4 k-points): 8 s on 4 vCPUs (AMD EPYC).", "Our DFT code, r²SCAN DFPT Γ-point phonons, permittivity and Born charges with their ground state (7 atoms, 121 k-points, further k-points of its own for the field's response): 15 s on 16 vCPUs (AMD EPYC).", "pydefect, finite-size charge corrections, 21 runs: 1 to 3 s each on 4 vCPUs (AMD EPYC), summing to 47 s.", "Its runs, timed or not, include those on the perfect crystal, and the semilocal search for the defect's structures."]}}